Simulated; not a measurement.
{"formula": "C12H8Br2N4Ni", "space_group": "Fdd2", "property": "electric field gradients and quadrupole couplings", "method": {"name": "r²SCAN+rVV10", "program": "our DFT code", "known_error": "In our tests on 74 crystals, none a known magnet or with a U, 83 quadrupole couplings lay typically 10% from the measured ones, but small ones can be far off, and in four salts with nearly degenerate d orbitals Fe's Mössbauer splittings were mostly 1.6 to 3 times too large."}, "notes": ["The gradients are for atoms at rest. Vzz is the tensor's principal value of largest size. A coupling is the size of eQVzz/h, for the isotope's tabulated quadrupole moment Q (Stone, IAEA, INDC(NDS)-0833, 2021). A site's number counts its element's sites in the structure's order.", "The gradient at Ni is less sure than the known error says. In our repeats of gradients over 0.3 × 10²¹ V/m² that passed our other checks, our DFT code's and VASP's sizes differed by over a quarter at 17 of 48 sites of Ni and 12 of 44 of Ir, against 4% of all others.", "The gradients are those of the magnetic state, whose order, uneven filling of the orbitals or slight distortion can give a site a gradient or an asymmetry that the structure's symmetry forbids. Where it makes a site's atoms differ, the largest is given. An NQR line leaves out the hyperfine field of that order, which would split it.", "Our tests had no ²H, and no ¹⁴N in a molecule. Where water or a CH₃, NH₃ or NH₄ group turns, a measured coupling is an average, and can be far smaller.", "The remaining notes are on the crystal's structure and ground state.", "Without a U, the gap in r²SCAN+rVV10 of a compound with moments on an open d shell can be several times too narrow.", "r²SCAN+rVV10 can choose the wrong magnetic order, or give one to a crystal that really has none."], "caution": "Some of these results are doubtful; see the notes after them.", "structure": {"cell": {"a": 26.515, "b": 26.854, "c": 3.687}, "sites": [["Ni", "8a", 0, 0, 0], ["C", "16b", 0.0036, 0.1104, 0.0337], ["C", "16b", 0.0129, 0.3411, 0.6014], ["C", "16b", 0.0239, 0.1972, 0.1347], ["C", "16b", 0.0645, 0.332, 0.6448], ["C", "16b", 0.0777, 0.4192, 0.545], ["C", "16b", 0.0969, 0.3721, 0.6115], ["N", "16b", 0.0281, 0.428, 0.5119], ["N", "16b", 0.055, 0.2271, 0.1656], ["H", "16b", 0.0432, 0.102, 0.999], ["H", "16b", 0.0782, 0.2948, 0.7021], ["H", "16b", 0.1023, 0.4512, 0.5197], ["H", "16b", 0.1129, 0.1167, 0.3921], ["Br", "16b", 0.0627, 0.0232, 0.5086]], "relaxed_in": "r²SCAN+rVV10", "starting_structure": "a measured one from the Crystallography Open Database"}, "values": {"sites": {"Ni": {"Vzz_1e21_V_per_m2": -5.89, "asymmetry": 0.01, "isotope": "61Ni", "quadrupole_coupling_size_MHz": 23.1, "highest_NQR_line_MHz": 11.5}, "C1": {"Vzz_1e21_V_per_m2": 3.16, "asymmetry": 0.69}, "C2": {"Vzz_1e21_V_per_m2": -1.94, "asymmetry": 0.16}, "C3": {"Vzz_1e21_V_per_m2": -3.5, "asymmetry": 0.05}, "C4": {"Vzz_1e21_V_per_m2": 4.31, "asymmetry": 0.29}, "C5": {"Vzz_1e21_V_per_m2": 3.72, "asymmetry": 0.83}, "C6": {"Vzz_1e21_V_per_m2": 2.97, "asymmetry": 0.0}, "N1": {"Vzz_1e21_V_per_m2": -6.55, "asymmetry": 0.19, "isotope": "14N", "quadrupole_coupling_size_MHz": 3.24, "highest_NQR_line_MHz": 2.58}, "N2": {"Vzz_1e21_V_per_m2": -8.27, "asymmetry": 0.12, "isotope": "14N", "quadrupole_coupling_size_MHz": 4.09, "highest_NQR_line_MHz": 3.18}, "H1": {"Vzz_1e21_V_per_m2": 2.79, "asymmetry": 0.08, "isotope": "2H", "quadrupole_coupling_size_MHz": 0.193, "highest_NQR_line_MHz": 0.148}, "H2": {"Vzz_1e21_V_per_m2": 2.74, "asymmetry": 0.05, "isotope": "2H", "quadrupole_coupling_size_MHz": 0.19, "highest_NQR_line_MHz": 0.144}, "H3": {"Vzz_1e21_V_per_m2": 2.72, "asymmetry": 0.07, "isotope": "2H", "quadrupole_coupling_size_MHz": 0.188, "highest_NQR_line_MHz": 0.144}, "H4": {"Vzz_1e21_V_per_m2": 2.87, "asymmetry": 0.04, "isotope": "2H", "quadrupole_coupling_size_MHz": 0.199, "highest_NQR_line_MHz": 0.151}, "Br": {"Vzz_1e21_V_per_m2": -18.2, "asymmetry": 0.26, "Vzz_axis": "at 89° to its shortest bond (to Ni)", "isotope": "79Br", "quadrupole_coupling_size_MHz": 136, "highest_NQR_line_MHz": 68.9}}}, "ground_state": {"method": "r²SCAN+rVV10", "program": "our DFT code", "energy_above_hull_meV_per_atom": 276, "magnetic_order": "ferromagnetic", "kind_of_order_is_decided_in_this_method": false}, "notes_on_the_results": {"notes": ["By Löwdin's projections, Br's p orbital along the axis of Vzz holds 1.94 electrons, and the two across it 1.81 each on average. These counts move charge from anions to cations, so they compare only between sites with like neighbours, and to about 0.03 electron. In our tests an imbalance of under 0.2 electron followed the gradient poorly.", "Where the asymmetry is near 1, Vzz's sign and axis say little.", "The remaining notes are on the crystal's structure and ground state.", "The crystal's relaxation began in space group Cc with 54 atoms in the primitive cell, and ended within 0.03 Å of the higher symmetry of space group Fdd2.", "The magnetic order is undecided, since the lowest states are too close to rank with confidence."]}, "run_times": {"this_property": ["Our DFT code, r²SCAN+rVV10 single point with electric field gradients (54 atoms, 80 k-points, spin-polarised): 2.6 min on 16 vCPUs (AMD EPYC).", "Our DFT code, r²SCAN+rVV10 single point (54 atoms, 80 k-points, spin-polarised): 3.3 min on 16 vCPUs (AMD EPYC).", "Together these used 95 vCPU-minutes."]}}